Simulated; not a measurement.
{"material": "monolayer α-In₂Se₃ (octahedral In down) on Al(110)", "family": "contacts to monolayer semiconductors", "design": {"channel": "octa-down-In2Se3", "contact": "Al", "face": "(110)"}, "system": "monolayer α-In₂Se₃ (octahedral In down) on Al(110)", "channel": "α-In₂Se₃ (octahedral In down)", "contact": "Al", "contact_structure": "fcc", "contact_face": "(110)", "method": "One unstrained sheet on a slab of the contact, relaxed in r²SCAN+rVV10 by our DFT code, with 0.1 eV of Gaussian smearing, from a structure that the learned potential PET-MAD had chosen and relaxed. The Fermi level and the electrostatic potential are from r²SCAN+rVV10 single points in our DFT code. The work of separation is from r²SCAN+rVV10 single points on the whole and its two parts, in our DFT code. The free sheet's HSE06 band edges, from our DFT code, with corrections for spin–orbit coupling and the k-mesh from r²SCAN+rVV10 in VASP 6.6.1 (our patched build), are placed by the electrostatic potential at the sheet's innermost atoms. The values are the cells' weighted mean. The sheet can shift the work function even of this contact's underside, so that is taken from a single point on each bare slab, with the contact's atoms left in place, in r²SCAN+rVV10 in our DFT code. The change in the vacuum level is counted from that bare underside too, so it includes any change that the sheet makes by moving the contact's top atoms.", "check_against_measurements": {"summary": "Against published spectra of 18 monolayers on clean conductors (such as those of Bruix et al.), hole barriers were 0.20 eV off (root mean square, and 0.64 at worst), and the change from one channel to another 0.13 eV off, while three monolayer transistors' electron barriers (Xing et al. and Liu et al.) were 0.16 to 0.63 eV under the calculated ones. The change from one contact to another is much less sure: in those spectra it was 0.23 eV off, no better than predicting no change (0.20), and in devices, mostly of thicker flakes that were calculated as one sheet, it was 0.34 eV off against 0.42, a gain that rests on one laboratory's series, with only 5 of 14 large calculated changes measured at half their size or more. One more measured contact gave no result, as its relaxation didn't settle. A later comparison, with one spectrum each of MoSSe, WSSe, PtTe₂, phosphorene, arsenene and PbI₂ (such as that of Sakano et al.), was worse: their hole barriers were 0.38 eV off (0.73 for phosphorene), and a change of channel 0.41 eV, against 0.73 for predicting none. Beyond those, only the dichalcogenides of Mo and W, PtSe₂, InSe and GaSe were compared. The other properties, the metallic compounds and most of the other contacts weren't.", "properties": {"electron barrier": {"bar": "missed, with an error of 0.23 eV in a change of contact in spectra, against 0.20 for predicting no change, though it met the bar in devices and, over all the spectra, for a change of channel", "least_change_taken_as_resolved": "0.45 eV"}, "hole barrier": {"bar": "missed, with an error of 0.23 eV in a change of contact in spectra, against 0.20 for predicting no change, though it met the bar in devices and, over all the spectra, for a change of channel", "least_change_taken_as_resolved": "0.45 eV"}}, "failed": {"a barrier's change between two contacts, against spectra": "an error in a change of 0.23 eV, against a bar of 0.40 and 0.20 for predicting no change, though it beat that against devices"}}, "limits": "This is an ideal, clean and static contact to an undoped sheet, unlike a metal that is evaporated straight onto one. The free sheet's edges are moved rigidly, which leaves out the contact's screening of the gap and the mixing of their states. Barriers read from transistors can be far lower. Only pure Fe, Co and Ni have spin, and no charge density wave is looked for, though a contact's free top layer can relax into one. A thin slab's work function and the change in its vacuum level swing with its thickness, and the sheet can settle differently on each slab. Here the two slabs' changes are 0.06 eV apart (1.4% of the work function).", "notes": ["its edges are moved with the potential at its middle, so once carriers enter a band that lies on one side, the barriers can be off by about 0.3 eV"], "caution": "Some of these results are doubtful; see the notes after them.", "definitions": "The electron barrier is the sheet's conduction edge less the Fermi level, and the hole barrier the Fermi level less its valence edge. The spacing is between the two facing planes of atoms. The work of separation parts the two without letting either relax.", "free_sheet": {"structure": "α", "lattice_A": [4.028, 4.028], "ionisation_energy_eV": 6.893, "electron_affinity_eV": 5.355}, "values": {"electron_barrier_eV": -0.317, "hole_barrier_eV": 1.855, "work_function_of_slab_underside_eV": 4.034, "vacuum_level_change_on_adding_sheet_eV": 0.029, "rigid_work_of_separation_J_per_m2": 1.48, "spacing_between_outer_planes_A": 2.142}, "cells": [{"contact_thickness": "6 planes", "contact_strains": [0.0098, -0.0106], "area_A2": 56.2, "weight": 0.5, "values": {"electron_barrier_eV": -0.312, "hole_barrier_eV": 1.85, "work_function_of_slab_underside_eV": 4.012, "vacuum_level_change_on_adding_sheet_eV": 0.056, "rigid_work_of_separation_J_per_m2": 1.559, "spacing_between_outer_planes_A": 2.133}, "largest_force_eV_per_A": 0.026, "structure_from_learned_potential": {"cell_A": [[4.028, 0.0, 0.0], [0.0, 13.953, 0.0], [0.0, 0.0, 30.224]], "symbols": ["Se", "In", "Se", "In", "Se", "Se", "In", "Se", "In", "Se", "Se", "In", "Se", "In", "Se", "Se", "In", "Se", "In", "Se", "Al", "Al", "Al", "Al", "Al", "Al", "Al", "Al", "Al", "Al", "Al", "Al", "Al", "Al", "Al", "Al", "Al", "Al", "Al", "Al", "Al", "Al", "Al", "Al", "Al", "Al", "Al", "Al", "Al", "Al"], "positions_A": [[1.589, 6.391, 23.153], [1.527, 8.735, 21.896], [1.873, 8.624, 19.385], [3.894, 7.401, 17.743], [1.83, 5.949, 15.947], [3.561, 9.851, 23.184], [3.597, 12.173, 21.963], [3.756, 12.012, 19.401], [5.774, 10.888, 17.711], [3.782, 9.865, 15.955], [1.59, 13.333, 23.196], [1.605, 15.663, 22.003], [1.722, 15.557, 19.455], [3.73, 14.301, 17.916], [1.66, 13.35, 16.261], [3.621, 16.82, 23.224], [3.601, 19.145, 21.986], [3.768, 19.013, 19.446], [5.792, 17.927, 17.853], [3.781, 16.65, 16.518], [0.103, -0.008, 14.019], [-0.023, 2.793, 14.018], [-0.077, 5.617, 14.204], [-0.019, 8.359, 13.88], [0.015, 11.246, 13.9], [2.062, 12.589, 12.643], [2.039, 1.411, 12.708], [1.983, 4.196, 12.72], [1.998, 6.956, 12.646], [1.998, 9.783, 12.622], [0.0, 11.162, 11.135], [0.0, 0.0, 11.135], [0.0, 2.791, 11.135], [0.0, 5.581, 11.135], [0.0, 8.372, 11.135], [2.014, 9.767, 9.798], [2.014, 12.558, 9.798], [2.014, 1.395, 9.798], [2.014, 4.186, 9.798], [2.014, 6.976, 9.798], [0.0, 8.372, 8.307], [0.0, 11.162, 8.307], [0.0, 0.0, 8.307], [0.0, 2.791, 8.307], [0.0, 5.581, 8.307], [2.014, 6.976, 7.0], [2.014, 9.767, 7.0], [2.014, 12.558, 7.0], [2.014, 1.395, 7.0], [2.014, 4.186, 7.0]]}, "structure_after_dft": {"cell_A": [[4.028, 0.0, 0.0], [0.0, 13.953, 0.0], [0.0, 0.0, 30.224]], "symbols": ["Se", "In", "Se", "In", "Se", "Se", "In", "Se", "In", "Se", "Se", "In", "Se", "In", "Se", "Se", "In", "Se", "In", "Se", "Al", "Al", "Al", "Al", "Al", "Al", "Al", "Al", "Al", "Al", "Al", "Al", "Al", "Al", "Al", "Al", "Al", "Al", "Al", "Al", "Al", "Al", "Al", "Al", "Al", "Al", "Al", "Al", "Al", "Al"], "positions_A": [[1.599, 6.313, 23.171], [1.561, 8.713, 22.014], [1.854, 8.598, 19.505], [3.876, 7.447, 17.858], [1.793, 6.038, 15.941], [3.589, 9.865, 23.279], [3.599, 12.146, 21.978], [3.714, 12.033, 19.424], [5.729, 10.849, 17.753], [3.747, 9.806, 15.959], [1.592, 13.335, 23.198], [1.616, 15.617, 21.934], [1.676, 15.585, 19.387], [3.664, 14.299, 17.894], [1.555, 13.346, 16.222], [3.628, 16.766, 23.16], [3.613, 19.113, 21.956], [3.726, 19.015, 19.412], [5.749, 17.97, 17.779], [3.739, 16.662, 16.461], [0.114, -0.019, 14.033], [-0.004, 2.792, 14.002], [-0.064, 5.613, 14.201], [-0.001, 8.385, 13.892], [0.024, 11.199, 13.935], [2.066, 12.562, 12.624], [2.047, 1.404, 12.684], [2.002, 4.187, 12.674], [2.02, 6.966, 12.622], [2.005, 9.783, 12.62], [0.0, 11.162, 11.141], [0.0, 0.0, 11.141], [0.0, 2.791, 11.141], [0.0, 5.581, 11.141], [0.0, 8.372, 11.141], [2.014, 9.767, 9.776], [2.014, 12.558, 9.776], [2.014, 1.395, 9.776], [2.014, 4.186, 9.776], [2.014, 6.976, 9.776], [0.0, 8.372, 8.307], [0.0, 11.162, 8.307], [0.0, 0.0, 8.307], [0.0, 2.791, 8.307], [0.0, 5.581, 8.307], [2.014, 6.976, 7.001], [2.014, 9.767, 7.001], [2.014, 12.558, 7.001], [2.014, 1.395, 7.001], [2.014, 4.186, 7.001]]}}, {"contact_thickness": "7 planes", "contact_strains": [0.0098, -0.0106], "area_A2": 56.2, "weight": 0.5, "values": {"electron_barrier_eV": -0.323, "hole_barrier_eV": 1.861, "work_function_of_slab_underside_eV": 4.057, "vacuum_level_change_on_adding_sheet_eV": 0.001, "rigid_work_of_separation_J_per_m2": 1.401, "spacing_between_outer_planes_A": 2.151}, "largest_force_eV_per_A": 0.018, "structure_from_learned_potential": {"cell_A": [[4.028, 0.0, 0.0], [0.0, 13.953, 0.0], [0.0, 0.0, 31.639]], "symbols": ["Se", "In", "Se", "In", "Se", "Se", "In", "Se", "In", "Se", "Se", "In", "Se", "In", "Se", "Se", "In", "Se", "In", "Se", "Al", "Al", "Al", "Al", "Al", "Al", "Al", "Al", "Al", "Al", "Al", "Al", "Al", "Al", "Al", "Al", "Al", "Al", "Al", "Al", "Al", "Al", "Al", "Al", "Al", "Al", "Al", "Al", "Al", "Al", "Al", "Al", "Al", "Al", "Al"], "positions_A": [[3.662, 0.066, 24.636], [3.643, 2.396, 23.408], [3.77, 2.25, 20.865], [5.79, 1.172, 19.264], [3.779, -0.109, 17.934], [5.658, 3.582, 24.59], [5.603, 5.937, 23.356], [5.894, 5.818, 20.839], [7.916, 4.607, 19.194], [5.86, 3.157, 17.376], [3.606, 7.058, 24.638], [3.64, 9.372, 23.397], [3.757, 9.208, 20.834], [5.773, 8.076, 19.144], [3.784, 7.05, 17.365], [5.66, 10.537, 24.626], [5.675, 12.86, 23.417], [5.743, 12.753, 20.867], [7.746, 11.487, 19.335], [5.68, 10.544, 17.677], [-0.02, 0.002, 15.439], [-0.084, 2.823, 15.637], [-0.015, 5.553, 15.315], [0.015, 8.461, 15.338], [0.108, 11.153, 15.45], [2.041, 12.569, 14.12], [1.986, 1.406, 14.126], [1.998, 4.169, 14.052], [2.001, 6.989, 14.032], [2.059, 9.792, 14.05], [0.0, 11.162, 12.59], [0.0, 0.0, 12.59], [0.0, 2.791, 12.59], [0.0, 5.581, 12.59], [0.0, 8.372, 12.59], [2.014, 9.767, 11.18], [2.014, 12.558, 11.18], [2.014, 1.395, 11.18], [2.014, 4.186, 11.18], [2.014, 6.976, 11.18], [0.0, 8.372, 9.789], [0.0, 11.162, 9.789], [0.0, 0.0, 9.789], [0.0, 2.791, 9.789], [0.0, 5.581, 9.789], [2.014, 6.976, 8.315], [2.014, 9.767, 8.315], [2.014, 12.558, 8.315], [2.014, 1.395, 8.315], [2.014, 4.186, 8.315], [0.0, 5.581, 7.0], [0.0, 8.372, 7.0], [0.0, 11.162, 7.0], [0.0, 0.0, 7.0], [0.0, 2.791, 7.0]]}, "structure_after_dft": {"cell_A": [[4.028, 0.0, 0.0], [0.0, 13.953, 0.0], [0.0, 0.0, 31.639]], "symbols": ["Se", "In", "Se", "In", "Se", "Se", "In", "Se", "In", "Se", "Se", "In", "Se", "In", "Se", "Se", "In", "Se", "In", "Se", "Al", "Al", "Al", "Al", "Al", "Al", "Al", "Al", "Al", "Al", "Al", "Al", "Al", "Al", "Al", "Al", "Al", "Al", "Al", "Al", "Al", "Al", "Al", "Al", "Al", "Al", "Al", "Al", "Al", "Al", "Al", "Al", "Al", "Al", "Al"], "positions_A": [[3.671, 0.021, 24.594], [3.657, 2.365, 23.383], [3.73, 2.266, 20.838], [5.748, 1.222, 19.199], [3.737, -0.097, 17.9], [5.67, 3.524, 24.59], [5.624, 5.913, 23.412], [5.871, 5.805, 20.895], [7.893, 4.642, 19.265], [5.818, 3.235, 17.358], [3.622, 7.061, 24.68], [3.66, 9.36, 23.413], [3.706, 9.229, 20.862], [5.731, 8.075, 19.167], [3.759, 7.009, 17.369], [5.678, 10.543, 24.636], [5.687, 12.825, 23.369], [5.706, 12.791, 20.822], [7.693, 11.498, 19.335], [5.605, 10.543, 17.687], [-0.016, -0.011, 15.422], [-0.074, 2.817, 15.607], [-0.012, 5.575, 15.313], [0.016, 8.422, 15.351], [0.109, 11.146, 15.444], [2.044, 12.562, 14.102], [1.994, 1.382, 14.099], [2.006, 4.177, 14.05], [2.003, 6.988, 14.032], [2.056, 9.774, 14.048], [0.0, 11.162, 12.584], [0.0, 0.0, 12.584], [0.0, 2.791, 12.584], [0.0, 5.581, 12.584], [0.0, 8.372, 12.584], [2.014, 9.767, 11.176], [2.014, 12.558, 11.176], [2.014, 1.395, 11.176], [2.014, 4.186, 11.176], [2.014, 6.976, 11.176], [0.0, 8.372, 9.783], [0.0, 11.162, 9.783], [0.0, 0.0, 9.783], [0.0, 2.791, 9.783], [0.0, 5.581, 9.783], [2.014, 6.976, 8.327], [2.014, 9.767, 8.327], [2.014, 12.558, 8.327], [2.014, 1.395, 8.327], [2.014, 4.186, 8.327], [0.0, 5.581, 7.012], [0.0, 8.372, 7.012], [0.0, 11.162, 7.012], [0.0, 0.0, 7.012], [0.0, 2.791, 7.012]]}}], "notes_on_the_results": {"notes": ["in the first cell, the atoms of the sheet's lowest plane lie from 1.93 to 2.45 Å over the contact's top plane, and the barriers are means over places that differ by up to 0.43 eV", "in the second cell, the atoms of the sheet's lowest plane lie from 1.93 to 2.47 Å over the contact's top plane, and the barriers are means over places that differ by up to 0.38 eV", "the sheet is polar, so its ionisation energy and affinity are those of the side that faces the contact; on the free sheet's far side the vacuum level differs from that side's by −1.36 eV, in r²SCAN+rVV10", "in the slab's own method the sheet's conduction edge lies at −0.45 eV from the Fermi level, so with 0.1 eV of smearing electrons enter that band and hold the Fermi level there; the electron barrier uses HSE06's edge with its spin–orbit shift, which lies at +0.13 eV from that one", "a bond in the sheet has changed by over 10%, so the barriers only say where the free sheet's edges would lie"]}, "run_times": ["starting structure from the learned potential PET-MAD, 2 runs (50 to 55 atoms): 39 to 67 s each on 16 vCPUs (AMD EPYC, Intel Xeon).", "r²SCAN+rVV10 relaxation in our DFT code, 2 runs (50 to 55 atoms): 254 to 296 s each on 16 vCPUs (AMD EPYC, Intel Xeon).", "r²SCAN+rVV10 single point in our DFT code, 2 runs (50 to 55 atoms): 70 to 158 s each on 16 vCPUs (AMD EPYC, Intel Xeon).", "r²SCAN+rVV10 single points on the whole and its two parts in our DFT code, 2 runs (50 to 55 atoms): 99 to 112 s each on 16 vCPUs (AMD EPYC).", "single point in r²SCAN+rVV10, in our DFT code, 2 runs (30 to 35 atoms): 22 to 23 s each on 8 vCPUs (AMD EPYC)."]}